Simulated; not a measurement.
{"formula": "YBi2F11", "space_group": "Ibam", "property": "optical response and colour of a metal", "method": {"name": "r²SCAN", "program": "dft", "known_error": "In our tests on 21 metals, its reflectance near 633 nm missed the measured one by 4 percentage points in the median, but by 19 to 28 in copper, TiN and AuAl₂, and in an earlier test by 38 in VN."}, "notes": ["The spectrum is that of independent particles, without local fields or spin–orbit coupling. The free electrons' damping isn't calculated, but taken as 0.1 eV. The transitions between bands are smeared by 0.1 eV, and their lifetimes, which would smooth peaks and dips, are left out.", "A reflectance is a flat surface's at normal incidence, and the colour is that of its mirror reflection in daylight. They and ε are means over polarisations. The film is free-standing and has that mean ε, and the sunlight is AM1.5G. The sphere is far smaller than the wavelength, and a value for a range is a mean over photon energy. The dip is the lowest clear local minimum from 390 to 750 nm, and its place is only rough."], "caution": "Some of these results are doubtful; see the notes after them.", "structure": {"cell": {"a": 8.13, "b": 10.205, "c": 10.772}, "sites": [["Y", "4a", 0, 0, 0.25], ["Bi", "8j", 0.1444, 0.3187, 0], ["F", "4d", 0.5, 0, 0], ["F", "8j", 0.1326, 0.7156, 0], ["F", "16k", 0.0985, 0.1777, 0.1432], ["F", "16k", 0.2173, 0.0706, 0.365]], "relaxed_in": "r²SCAN", "starting_structure": "a calculated one from the Alexandria database"}, "values": {"unscreened_plasma_energy_of_free_electrons_eV": null, "polarisation_of_plasmon_and_onset": "none, as they are those of the mean ε", "lowest_plasmon_eV": null, "interband_onset_eV": null, "reflectance_percent": {"450 nm": 5, "550 nm": 4, "633 nm": 3, "650 nm": 5}, "permittivity_at_633_nm": {"ε1": 1.5, "ε2": 0.03}, "dip_in_reflectance": {"wavelength_nm": 610, "reflectance_percent": 3}, "interband_ε2": {"0.5 eV": 16, "0.75 eV": 12, "1 eV": 6.8, "1.25 eV": 1.0, "1.5 eV": 0.23, "2 eV": 0.04, "3 eV": 0.64, "5 eV": 0.75}, "colour_CIELAB": {"L*": 23, "a*": 0, "b*": -7, "C*": 7}, "sunlight_absorbed_by_an_opaque_piece_percent": 70, "daylight_through_a_10_nm_film_percent": 97, "width_of_hyperbolic_range_eV": 0.94, "absorption_of_a_small_sphere_in_water_um2_per_um3": {"400 to 700 nm": 3.6, "700 to 1350 nm": 23}, "mean_interband_ε2_from_800_to_2500_nm": 6.6}, "ground_state": {"method": "r²SCAN", "program": "dft", "energy_above_hull_meV_per_atom": 58, "magnetic_order": "none"}, "notes_on_the_results": {"notes": ["In this method it is a semimetal, whose few free carriers depend on how the Fermi level is smeared. Their plasma energy comes out about 0.7 eV (0.4 along a, 1.2 along b and 0.2 along c), which is too rough to count as a value, and the plasmon gets none either.", "Up to 8 eV, the mean ε₂ of the transitions between bands has local peaks of 0.83 at 2.8 eV, 1.8 at 4.7 eV, 3.0 at 5.4 eV and 1.6 at 7.1 eV. It is already over 1 at 0.3 eV, the lowest energy that is looked at, so no onset is given. But it falls under 1 higher up. Counting only energies below 5 eV, it stays there longest from 1.26 eV, and that stretch ends at 4.51 eV.", "At 633 nm, depending on the polarisation, it reflects 2% along a, 1% along b and 7% along c, a contrast of 7 points by the unrounded values.", "Between 0.5 and 5 eV, a small sphere of it in water absorbs with its most prominent peak at 1.40 eV, where its cross-section for each volume is 217 μm² per μm³ and ε is −3.5 + 0.25i for the polarisation that absorbs most. The sphere's plasmon needs ε₁ near −3.5 and a small ε₂.", "From 0.87 eV to 1.81 eV the crystal is hyperbolic: ε₁ is negative for one polarisation and positive for another, and in both larger in size than ε₂. The loss matters least at 1.68 eV, where ε is −0.72 + 0.02i along a, −0.53 + 0.27i along b and 2.9 + 0.02i along c. Its lower end is set by the negative ε₁, and just beyond it ε is −9.5 + 9.6i along b. Its upper end is set by the negative ε₁, and just beyond it ε is 0.14 + 0.13i along b.", "The remaining notes are on the crystal's structure and ground state.", "The ground state's bands, in r²SCAN, touch or overlap only slightly, and that functional can close a real gap."]}, "run_times": {"this_property": ["r²SCAN single point with independent-particle optics (28 atoms, 144 k-points, 72-point k-mesh for the optics, 263 bands, k·p interpolation between the k-points): 58 s on 16 vCPUs (AMD EPYC)."]}}